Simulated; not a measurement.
{"formula": "Fe4Pd4Pt", "space_group": "I4/mmm", "property": "magnetocrystalline anisotropy and orbital moments", "method": {"name": "r²SCAN with spin–orbit coupling, in the projected form, by second variation, summed by tetrahedra, without the spins' canting", "program": "dft", "known_error": "On 20 ferromagnetic metals in our tests, given their measured structures and orders, it had the measured easy direction for 16 and the anisotropy constant within a factor of two for 10, but another order can reverse its sign. r²SCAN has no unique form for spins that can tilt. On 60 random magnets with small cells, in the DFT code but with smearing, older PAW data and coarser k-meshes, the spin–orbit part in its multicollinear form, which we trust less, differed from the projected form's by a median of 21%, and had the other sign for 6."}, "notes": ["The anisotropy field is 2K/M, the magnetic hardness is √(K/μ₀M²), and the bound on the energy product is for a coercivity as large as that field.", "With so heavy an element, second variation can be a third off a self-consistent result.", "The anisotropy is for 0 K, and includes the dipolar energy. We haven't tested the orbital moments against measurements.", "The remaining notes are on the crystal's structure and ground state.", "r²SCAN puts the magnetic metals Cr, Fe and Co too low in energy beside many of their compounds, so one that has been made can seem unstable, most of all where that element is among its competing phases.", "r²SCAN can give a metal moments that are too large, or that the real one lacks, and can choose the wrong order."], "values": {"anisotropy_constant_MJ_per_m3": 0.9, "anisotropy_energy_meV_per_magnetic_atom": 0.18, "easy_axis": "c", "direction_is_clear_of_the_k_point_error": true, "anisotropy_field_T": 1.7, "magnetic_hardness_parameter": 0.79, "bound_on_the_energy_product_kJ_per_m3": 362, "spin_magnetisation_T": 1.35, "orbital_moments_μB": {"spins along c": {"Fe": 0.066, "Pd": 0.032, "Pt": 0.111}, "spins along a": {"Fe": 0.067, "Pd": 0.028, "Pt": 0.128}}}, "structure": {"cell": {"a": 7.912, "c": 4.01}, "sites": [["Fe", "8i", 0.3375, 0, 0], ["Pd", "8h", 0.3291, 0.3291, 0], ["Pt", "2a", 0, 0, 0]], "relaxed_in": "r²SCAN", "starting_structure": "a calculated one from the Alexandria database"}, "ground_state": {"method": "r²SCAN", "program": "dft", "energy_above_hull_meV_per_atom": 65, "magnetic_order": "ferromagnetic"}, "notes_on_the_results": {"notes": ["Spin–orbit coupling is added to the collinear state by second variation. In r²SCAN the spin moments within atomic spheres are Fe 3.30, Pd 0.36, Pt 0.41 μB. The magnetic atoms are taken to be those of Fe.", "The easy axis is c. Spins at right angles to it, along a, cost 0.177 meV per magnetic atom more, so K = 0.90 MJ/m³, to within about 0.08 from the k-points and how they are summed.", "In meV per magnetic atom, the energy along a less that along c is made of +0.184 from spin–orbit coupling in second variation with smearing, −0.032 from removing the smearing and +0.025 from the dipolar fields between the atoms (without a sample's shape). Half the change in each element's spin–orbit energy is Fe +0.270, Pd +0.006, Pt −0.108. That splits what two elements cause together equally between them, and would add up to the first part if second order were exact.", "Orbital moments are means over a site's atoms, projected on orthogonalised (Löwdin) atomic orbitals, in second variation, and positive where parallel to the atom's spin.", "The dipolar part is summed over the spin density of the run without spin–orbit coupling. It leaves out each atom's field on itself, taking an atom to be all the points that lie nearest to it.", "In its projected form, r²SCAN sees the spin density only along the direction that is being tested, so a tilt of the spins away from that direction has no exchange field. Symmetry lets the spins cant when they lie along some of these directions. The projected form leaves out the energy of that canting, which can exceed the whole anisotropy, and reverse its sign.", "The finest k-mesh has 9,720 points. The directions' energies are summed on it by tetrahedra, which have no smearing but converge more slowly with the k-mesh. The density, the spin and orbital moments and the elements' shares have a Gaussian smearing of 0.1 eV. The PAW data and the cutoff, of 627 eV, are the defaults of the DFT code."]}, "run_times": {"this_property": ["r²SCAN single point (9 atoms, 360 k-points, spin-polarised): 61 s on 4 vCPUs (Intel Xeon).", "NumPy and SciPy, dipolar sum over the spin density: 9 s on 4 vCPUs (Intel Xeon).", "r²SCAN single point with force-theorem magnetic anisotropy, continued from the converged state, 2 runs (9 atoms, 360 k-points, spin-polarised): 8.3 min (2,880-point k-mesh for the non-self-consistent bands) and 16 min (9,720-point k-mesh for the non-self-consistent bands) on 4 vCPUs (Intel Xeon).", "Together these used 1.7 vCPU-hours."]}}